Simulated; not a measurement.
{"formula": "Ti4AlN2", "space_group": "Cmcm", "property": "optical response and colour of a metal", "method": {"name": "r²SCAN", "program": "dft", "known_error": "In our tests on 21 metals, its reflectance near 633 nm missed the measured one by 4 percentage points in the median, but by 19 to 28 in copper, TiN and AuAl₂, and in an earlier test by 38 in VN."}, "notes": ["The spectrum is that of independent particles, without local fields or spin–orbit coupling. The free electrons' damping isn't calculated, but taken as 0.1 eV. The transitions between bands are smeared by 0.1 eV, and their lifetimes, which would smooth peaks and dips, are left out.", "A reflectance is a flat surface's at normal incidence, and the colour is that of its mirror reflection in daylight. They and ε are means over polarisations. The film is free-standing and has that mean ε, and the sunlight is AM1.5G. The sphere is far smaller than the wavelength, and a value for a range is a mean over photon energy.", "The lowest plasmon is taken as the first energy at which ε₁ rises through zero with an ε₂ under 2, or under 5 if that zero is sharp. The strongest peak of energy loss can lie far higher. Over 8 eV ε₁ often grazes zero, so the plasmon can be many eV wide, and another zero could have counted. Its energy hasn't been tested against measurement."], "structure": {"cell": {"a": 3.099, "b": 10.407, "c": 10.863}, "sites": [["Ti", "4a", 0, 0, 0], ["Ti", "4c", 0, 0.4091, 0.25], ["Ti", "8f", 0, 0.2584, 0.6017], ["Al", "4c", 0, 0.1088, 0.25], ["N", "8f", 0, 0.3657, 0.0598]], "relaxed_in": "r²SCAN", "starting_structure": "a calculated one from the Alexandria database"}, "values": {"unscreened_plasma_energy_of_free_electrons_eV": 3.1, "least_unscreened_plasma_energy_over_polarisations_eV": 1.85, "polarisation_of_plasmon_and_onset": "along a", "lowest_plasmon_eV": 15.79, "interband_onset_eV": null, "reflectance_percent": {"450 nm": 50, "550 nm": 51, "633 nm": 51, "650 nm": 51}, "permittivity_at_633_nm": {"ε1": 2.7, "ε2": 20}, "interband_ε2": {"0.5 eV": 50, "0.75 eV": 40, "1 eV": 35, "1.25 eV": 29, "1.5 eV": 22, "2 eV": 19, "3 eV": 14, "5 eV": 8.1}, "colour_CIELAB": {"L*": 77, "a*": -1, "b*": 1, "C*": 1}, "sunlight_absorbed_by_an_opaque_piece_percent": 45, "daylight_through_a_10_nm_film_percent": 24, "width_of_hyperbolic_range_eV": 0.0, "absorption_of_a_small_sphere_in_water_um2_per_um3": {"400 to 700 nm": 15, "700 to 1350 nm": 5.5}, "mean_interband_ε2_from_800_to_2500_nm": 34}, "ground_state": {"method": "r²SCAN", "program": "dft", "energy_above_hull_meV_per_atom": 73, "magnetic_order": "none"}, "notes_on_the_results": {"notes": ["The free electrons' plasma energy is 3.10 eV (4.4 along a, 1.9 along b and 2.5 along c). The plasmon is given for light polarised along a, where the crystal conducts best. That polarisation's ε₁ first rises through zero at 1.62 eV, but with an ε₂ of 19 that is too damped to count as a plasmon. The lowest zero that is sharp, or has little loss, is the plasmon at 15.79 eV.", "For light polarised along a, the ε₂ of the transitions between bands is already over 1 at 0.3 eV, the lowest energy that is looked at, so no onset is given. A clear window, in which it stays under 1 just above the plasmon, is looked for only where the plasmon lies under 5 eV.", "At 633 nm, depending on the polarisation, it reflects 52% along a, 50% along b and 51% along c, a contrast of 2 points.", "The absorption of a small sphere of it in water has no strong, clear peak between 0.5 and 5 eV, but rises to 57 μm² per μm³ by 5 eV. The sphere's plasmon needs ε₁ near −3.5 and a small ε₂.", "From 4.48 eV to 6.14 eV, ε₁ is negative for one polarisation and positive for another, and that is the widest of several such stretches. But to count as hyperbolic it has to be larger in size than ε₂ in both, and no such range is 0.05 eV wide. Within that stretch it comes nearest at 4.87 eV, where ε is 0.60 + 7.3i along a, −2.0 + 8.3i along b and 2.4 + 9.4i along c."]}, "run_times": {"this_property": ["r²SCAN single point with independent-particle optics (14 atoms, 384 k-points, 96 empty bands): 34 min on 4 vCPUs (AMD EPYC)."]}}